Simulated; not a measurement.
{"formula": "Li3PrAs2", "space_group": "P-3m1", "property": "orbital make-up of the electronic states", "method": {"name": "r²SCAN, with Löwdin's projections of the states", "program": "our DFT code", "known_error": "In our tests on 61 crystals, our DFT code and VASP agreed within 0.05 eV on a centre and 1 point on a share nine times in ten, but another choice of orbitals often changes a share by 10 to 60% of itself, and typically moves a centre by 0.1 eV, or by 0.3 for an early metal's d and 0.7 for a metal's p."}, "notes": ["Our DFT code projects the states on free atoms' orbitals, made orthogonal by Löwdin's method, and our own script averages over energy, so counts and shares are approximate.", "A shell's centre is the mean energy of the middle 80% of its filled states, over all its element's atoms, and its marks are the means around their 10% and 90% points. Its count includes its share of the bonds, so a formally empty shell has one too.", "Energies are from the valence-band top, and states are counted down to −17 eV. A shell may have gaps between its marks, so its centre is a mean and needn't be a level. Weight in a distant band can pull a mark far out, and the centre too.", "The shares of the highest filled and the lowest empty state are means over any states that are degenerate with them. Those within 0.3 eV can differ, since a flatter band nearby can outweigh that state.", "The rest of the states lies in shells that aren't named, such as most elements' outer s, or in no orbital, as between the atoms. Most metals' empty p shells aren't projected on, so their neighbours' counts and shares take in part of that weight.", "The d shell of Pr is wide enough to take in part of the neighbours' states, so its weight in the filled states can be too high.", "The remaining notes are on the crystal's structure and ground state.", "Pr is calculated as trivalent, with its 4f electrons held in the core, so their moment and levels are left out. Its PAW file is pslibrary's, regenerated with an added f projector that was set by agreement with VASP."], "caution": "The crystal's structure or ground state is in some doubt; see the notes after the results.", "values": {"filled_shells": {"Pr 5d": {"electrons_per_atom": 2.0, "centre_eV": null, "lower_mark_eV": null, "upper_mark_eV": -1.3}, "As 4s": {"electrons_per_atom": 1.6, "centre_eV": -10.24, "lower_mark_eV": -10.6, "upper_mark_eV": -9.4}, "As 4p": {"electrons_per_atom": 4.4, "centre_eV": -2.18, "lower_mark_eV": -3.4, "upper_mark_eV": -1.0}}, "shares_within_0.3_eV_of_the_valence_band_top_percent": {"As 4p": 93, "Pr 5d": 4, "the rest": 3}, "shares_within_0.3_eV_of_the_conduction_band_bottom_percent": {"Pr 5d": 77, "As 4p": 11, "the rest": 11}, "shares_of_the_highest_filled_state_percent": {"As 4p": 97, "the rest": 3}, "shares_of_the_lowest_empty_state_percent": {"Pr 5d": 84, "As 4p": 5, "the rest": 11}}, "structure": {"cell": {"a": 4.313, "c": 6.991}, "sites": [["Li", "1a", 0, 0, 0], ["Li", "2d", "1/3", "2/3", 0.1418], ["Pr", "1b", 0, 0, 0.5], ["As", "2d", "1/3", "2/3", 0.7598]], "relaxed_in": "r²SCAN", "starting_structure": "a calculated one, made by putting other elements into a structure from the Materials Project or the Crystallography Open Database and relaxing it with the learned potential PET-OMat"}, "ground_state": {"method": "r²SCAN", "program": "our DFT code", "energy_above_hull_meV_per_atom": 0, "magnetic_order_without_4f_moments": "none"}, "notes_on_the_results": {"notes": ["Part of Pr 5d lies far down, among the s bands, which pull its lower mark down to −8.0 eV, and can pull its centre too, which comes out at −2.60 eV, so neither is given as a value.", "The remaining notes are on the crystal's structure and ground state.", "In r²SCAN, a gap as narrow as this crystal's is often half the real one, or less."]}, "run_times": {"this_property": ["Our DFT code, r²SCAN single point with density of states (6 atoms, 320 k-points, 1,800-point k-mesh for the density of states): 30 s on 4 vCPUs (Intel Xeon)."]}}